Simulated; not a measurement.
{"formula": "NiRhTeO6", "space_group": "P4_2nm", "property": "infrared spectrum", "method": {"name": "PBEsol+U (U = 6.2 eV on Ni and 3.5 eV on Rh), from the harmonic vibrations at Γ and the Born charges", "program": "dft", "known_error": "In our tests of r²SCAN on 200 measured infrared and Raman lines of 41 crystals, half of the frequencies were within 1.6% and nine in ten within 7%, soft ones worst, but no intensity was compared with a measurement; none of those tests was on a magnet or was in PBEsol+U."}, "notes": ["By symmetry, the optical modes are 3B1 + 9B2, seen in Raman spectra alone; 8A1 + 14E, seen in both Raman and infrared spectra; and 3A2, seen in neither.", "Only a few kinds of bond are examined in naming a mode's motion, so it may also stretch others.", "The lines are at their harmonic, transverse frequencies. Stability away from Γ wasn't calculated. Intensities are areas, averaged over directions and for a mole of the formula as it's written. A relative one has the largest as 100, and is null where symmetry forbids the line. Brackets give the direction of the field that is absorbed. Only the main shares of the kinetic energy are given.", "The values leave out spin–orbit coupling.", "The remaining notes are on the crystal's structure and ground state.", "The magnetic orders were compared without spin–orbit coupling, which is strong on Rh, and can change which is lowest.", "r²SCAN+U can choose the wrong magnetic order, or give one to a crystal that really has none."], "caution": "Some of these results are doubtful; see the notes after them.", "values": {"infrared_active_lines": 22, "strongest_line_cm-1": 512, "its_intensity_km_per_mol": 2396, "total_intensity_km_per_mol": 9014, "highest_polar_longitudinal_frequency_cm-1": 719, "lines": [{"frequency_cm-1": 101, "symmetry": "B1", "relative_intensity": null, "raman_active": true, "kinetic_energy": "O 100%"}, {"frequency_cm-1": 116, "symmetry": "E (⊥ c)", "relative_intensity": 2, "raman_active": true, "kinetic_energy": "Te 62%"}, {"frequency_cm-1": 154, "symmetry": "E (⊥ c)", "relative_intensity": 1, "raman_active": true, "kinetic_energy": "Ni 47%, Rh 32%, O 19%"}, {"frequency_cm-1": 193, "symmetry": "B2", "relative_intensity": null, "raman_active": true, "kinetic_energy": "Te 43%, Ni 24%, Rh 24%"}, {"frequency_cm-1": 201, "symmetry": "A2", "relative_intensity": null, "raman_active": false, "kinetic_energy": "O 100%"}, {"frequency_cm-1": 218, "symmetry": "E (⊥ c)", "relative_intensity": 0, "raman_active": true, "kinetic_energy": "O 49%, Ni 34%"}, {"frequency_cm-1": 230, "symmetry": "E (⊥ c)", "relative_intensity": 20, "raman_active": true, "kinetic_energy": "O 48%, Ni 27%"}, {"frequency_cm-1": 249, "symmetry": "A2", "relative_intensity": null, "raman_active": false, "kinetic_energy": "O 100%"}, {"frequency_cm-1": 255, "symmetry": "B2", "relative_intensity": null, "raman_active": true, "kinetic_energy": "Te 40%, Rh 34%, O 20%"}, {"frequency_cm-1": 260, "symmetry": "E (⊥ c)", "relative_intensity": 3, "raman_active": true, "kinetic_energy": "O 44%, Ni 27%, Te 25%"}, {"frequency_cm-1": 270, "symmetry": "B2", "relative_intensity": null, "raman_active": true, "kinetic_energy": "Ni 60%, Rh 23%"}, {"frequency_cm-1": 280, "symmetry": "E (⊥ c)", "relative_intensity": 0, "raman_active": true, "kinetic_energy": "Rh 45%, O 21%, Ni 17%"}, {"frequency_cm-1": 289, "symmetry": "A1 (∥ c)", "relative_intensity": 0, "raman_active": true, "kinetic_energy": "Ni 72%, Te 25%"}, {"frequency_cm-1": 295, "symmetry": "E (⊥ c)", "relative_intensity": 4, "raman_active": true, "kinetic_energy": "O 82%"}, {"frequency_cm-1": 306, "symmetry": "B1", "relative_intensity": null, "raman_active": true, "kinetic_energy": "O 100%"}, {"frequency_cm-1": 316, "symmetry": "E (⊥ c)", "relative_intensity": 29, "raman_active": true, "kinetic_energy": "O 37%, Rh 31%, Te 17%"}, {"frequency_cm-1": 317, "symmetry": "A1 (∥ c)", "relative_intensity": 6, "raman_active": true, "kinetic_energy": "Rh 52%, Te 35%"}, {"frequency_cm-1": 341, "symmetry": "B1", "relative_intensity": null, "raman_active": true, "kinetic_energy": "O 100%"}, {"frequency_cm-1": 352, "symmetry": "A2", "relative_intensity": null, "raman_active": false, "kinetic_energy": "O 100%"}, {"frequency_cm-1": 453, "symmetry": "E (⊥ c)", "relative_intensity": 7, "raman_active": true, "kinetic_energy": "O 98%", "motion": "stretches Rh–O and Te–O"}, {"frequency_cm-1": 494, "symmetry": "E (⊥ c)", "relative_intensity": 17, "raman_active": true, "kinetic_energy": "O 96%", "motion": "stretches Te–O"}, {"frequency_cm-1": 512, "symmetry": "A1 (∥ c)", "relative_intensity": 100, "raman_active": true, "kinetic_energy": "O 76%, Rh 17%", "motion": "stretches Rh–O"}, {"frequency_cm-1": 525, "symmetry": "E (⊥ c)", "relative_intensity": 4, "raman_active": true, "kinetic_energy": "O 93%"}, {"frequency_cm-1": 525, "symmetry": "E (⊥ c)", "relative_intensity": 70, "raman_active": true, "kinetic_energy": "O 92%", "motion": "stretches Rh–O"}, {"frequency_cm-1": 535, "symmetry": "B2", "relative_intensity": null, "raman_active": true, "kinetic_energy": "O 94%"}, {"frequency_cm-1": 546, "symmetry": "A1 (∥ c)", "relative_intensity": 0, "raman_active": true, "kinetic_energy": "O 99%"}, {"frequency_cm-1": 574, "symmetry": "A1 (∥ c)", "relative_intensity": 1, "raman_active": true, "kinetic_energy": "O 96%"}, {"frequency_cm-1": 579, "symmetry": "B2", "relative_intensity": null, "raman_active": true, "kinetic_energy": "O 87%"}, {"frequency_cm-1": 580, "symmetry": "E (⊥ c)", "relative_intensity": 54, "raman_active": true, "kinetic_energy": "O 94%", "motion": "stretches Te–O"}, {"frequency_cm-1": 610, "symmetry": "B2", "relative_intensity": null, "raman_active": true, "kinetic_energy": "O 89%"}, {"frequency_cm-1": 641, "symmetry": "A1 (∥ c)", "relative_intensity": 4, "raman_active": true, "kinetic_energy": "O 99%", "motion": "stretches Rh–O and Te–O"}, {"frequency_cm-1": 644, "symmetry": "E (⊥ c)", "relative_intensity": 50, "raman_active": true, "kinetic_energy": "O 88%"}, {"frequency_cm-1": 657, "symmetry": "B2", "relative_intensity": null, "raman_active": true, "kinetic_energy": "O 91%", "motion": "stretches Rh–O"}, {"frequency_cm-1": 701, "symmetry": "B2", "relative_intensity": null, "raman_active": true, "kinetic_energy": "O 97%", "motion": "stretches Te–O and Rh–O"}, {"frequency_cm-1": 709, "symmetry": "A1 (∥ c)", "relative_intensity": 1, "raman_active": true, "kinetic_energy": "O 99%", "motion": "stretches Te–O and Rh–O"}, {"frequency_cm-1": 718, "symmetry": "A1 (∥ c)", "relative_intensity": 0, "raman_active": true, "kinetic_energy": "O 99%", "motion": "stretches Rh–O and Te–O"}, {"frequency_cm-1": 729, "symmetry": "B2", "relative_intensity": null, "raman_active": true, "kinetic_energy": "O 100%", "motion": "stretches Rh–O and Te–O"}]}, "structure": {"cell": {"a": 4.571, "c": 9.202}, "sites": [["Ni", "2a", 0, 0, 0], ["Rh", "2a", 0, 0, 0.3333], ["Te", "2a", 0, 0, 0.667], ["O", "4c", 0.1907, 0.1907, 0.5031], ["O", "4c", 0.1962, 0.1962, 0.8298], ["O", "4c", 0.2003, 0.2003, 0.1677]], "relaxed_in": "r²SCAN+U (U = 2.4 eV on Ni)", "starting_structure": "a calculated one from the Alexandria database"}, "ground_state": {"method": "r²SCAN+U", "program": "dft", "energy_above_hull_meV_per_atom": 20, "magnetic_order": "ferromagnetic", "kind_of_order_is_decided_in_this_method": false}, "notes_on_the_results": {"notes": ["In r²SCAN+U the gap is under 0.3 eV, so the crystal was relaxed again in PBEsol+U, with a U of 6.2 eV on Ni and 3.5 eV on Rh. These results are for that crystal, and the structure that is given is the one from which it began. The new cell is 0.2% larger, and its gap on the k-mesh is 0.47 eV.", "The Born charges, as means over directions and each element's atoms, are 2.09 for Ni, 4.10 for Rh, 6.94 for Te and −2.19 for O. A line's dipole needn't follow from the mean Born charges, since their principal values run from 2.30 to 5.73 for Rh and from −4.60 to −0.92 for O.", "The remaining notes are on the crystal's structure and ground state.", "The magnetic order is undecided, since the lowest states are too close to rank with confidence.", "The gap depends on the order: in r²SCAN+U and on the same k-points, another state, with opposed spins and no net moment, has a gap that is 0.07 eV wider.", "The crystal has moments on Rh, which has no U, and in our tests on such compounds so narrow a gap in r²SCAN+U was typically a seventh of HSE06's."]}, "run_times": {"this_property": ["PBEsol+U single point, 8 runs (18 atoms, spin-polarised): from 8 s (32 k-points, light settings) to 2.0 min (75 k-points) on 4 vCPUs, summing to 4.5 min.", "PBEsol+U search for the lowest filling of the orbitals, 2 runs (18 atoms, 16 k-points, spin-polarised, light settings): 11 s to 3.7 min each on 4 vCPUs (Intel Xeon).", "PBEsol+U relaxation (18 atoms, 100 k-points, spin-polarised, 6 steps): 70 s on 4 vCPUs (Intel Xeon Platinum 8175M).", "PBEsol+U single point with band energies (18 atoms, 192 k-points, bands at 75 k-points, spin-polarised): 59 s on 4 vCPUs (Intel Xeon 6975P-C).", "PBEsol+U single point with band energies (18 atoms, 192 k-points, bands at 17 k-points, spin-polarised): 11 s on 16 vCPUs (AMD EPYC).", "PBEsol+U DFPT Γ-point phonons, permittivity and Born charges with their ground state (18 atoms, 192 k-points, further k-points of its own for the field's response, spin-polarised): 3.6 min on 16 vCPUs (AMD EPYC).", "Together these used 1.7 vCPU-hours."]}}